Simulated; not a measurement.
{"formula": "KNaBiCl6", "space_group": "P312", "property": "effective masses", "method": {"name": "r²SCAN+rVV10 without spin–orbit coupling or phonons, as the bare bands' conductivity masses, averaged over each edge's carriers at 300 K", "program": "The DFT code and BoltzTraP2 26.3.1", "known_error": "Our tests don't cover masses that fail their checks, or that are from a gap under 0.1 eV."}, "notes": ["Carrier masses, by BoltzTraP2 on the DFT code's bands in r²SCAN+rVV10 without spin–orbit coupling, whose gap is 0.08 eV. They are averaged over the carriers in all of a band edge's valleys at 300 K, with one relaxation time. The figures in these notes are only a guide, and aren't given as values.", "The remaining notes are on the crystal's structure and ground state.", "r²SCAN+rVV10 can choose the wrong magnetic order, or give one to a crystal that really has none."], "caution": "Some of these results are doubtful; see the notes after them.", "structure": {"cell": {"a": 6.975, "c": 6.508}, "sites": [["K", "1a", 0, 0, 0], ["Na", "1d", "1/3", "2/3", 0.5], ["Bi", "1f", "2/3", "1/3", 0.5], ["Cl", "6l", 0.3747, 0.0157, 0.2678]], "relaxed_in": "r²SCAN+rVV10", "starting_structure": "a calculated one from the Alexandria database"}, "values": {"electron_mass_mₑ": null, "hole_mass_mₑ": null}, "ground_state": {"method": "r²SCAN+rVV10", "program": "dft", "energy_above_hull_meV_per_atom": 84, "magnetic_order": "ferromagnetic", "kind_of_order_is_decided_in_this_method": false}, "notes_on_the_results": {"notes": ["Electrons, whose edge lies at Γ: 1.27 mₑ in the ab plane and 1.05 along c, with a harmonic mean of 1.19. Their density-of-states mass, that of one band with both spins which would hold as many carriers as all their valleys do, is 0.64 mₑ. At the edge's own wavevector, the next band of its spin lies 5.24 eV higher. Among the states within 0.1 eV of the edge, that vertical distance falls to about 5.05 eV. The other spin's edge lies about 4.65 eV higher.", "Holes, whose edge lies at A: 9.78 mₑ in the ab plane and 3.42 along c, with a harmonic mean of 6.03. Their density-of-states mass, that of one band with both spins which would hold as many carriers as all their valleys do, is 4.09 mₑ. At the edge's own wavevector, the next band of its spin lies 0.92 eV lower. Among the states within 0.1 eV of the edge, that vertical distance falls to about 0.78 eV. The other spin's edge lies about 0.78 eV lower.", "With a gap under 0.1 eV the masses are unsure, since a slight error in the levels could close it, or change a light mass greatly.", "The remaining notes are on the crystal's structure and ground state.", "The magnetic order is undecided, since a rougher run with opposed spins, which are slight within the atomic spheres, ended near or below parallel spins and wasn't followed up.", "In r²SCAN+rVV10, a gap as narrow as this crystal's is often half the real one, or less.", "By the formula's charges, its Bi has a partly filled s shell, so in the real crystal those ions may split into two valences, and have no moments. In our tests the lowest forms of BaBiO₃, SrBiO₃ and BiO₂ had two Bi sites and no moments."]}, "run_times": {"this_property": ["r²SCAN+rVV10 single point with band energies, 5 runs (9 atoms, 392 k-points, spin-polarised): from 17 s (bands at 15 k-points) to 79 s (bands at 320 k-points) on 16 vCPUs (Intel Xeon), summing to 3.3 min.", "BoltzTraP2, band interpolation and Boltzmann transport (9 atoms, 2 bands, 138 irreducible k-points): 3 s on 4 vCPUs (Intel Xeon).", "Together these used 54 vCPU-minutes."]}}